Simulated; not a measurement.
{"formula": "TlPdPaSe3", "space_group": "Cmcm", "property": "electric field gradients and quadrupole couplings", "method": {"name": "r²SCAN+rVV10", "program": "dft", "known_error": "In our tests on 74 crystals, 83 quadrupole couplings of various elements lay typically 10% from the measured ones, and within 25% four times in five, though small ones can be far off."}, "notes": ["The gradients are for atoms at rest. Vzz is the tensor's principal value of largest size. A site's number counts its element's sites in the structure's order.", "Spin–orbit coupling is left out, which can move the gradients at and beside Tl and Pa. In our tests it moved some heavy elements' by next to nothing, and Bi's in Bi₂Se₃ by over half.", "We haven't compared a gradient at Tl with measurement, so the known error doesn't cover it.", "The remaining notes are on the crystal's structure and ground state.", "Few compounds of Pa have been made, so a missing competing phase is likelier than usual.", "Without spin–orbit coupling, a narrow gap in r²SCAN+rVV10 of a compound of Sb, Te, Hg or Tl can be too wide as well as too narrow.", "With spin–orbit coupling a gap in r²SCAN+rVV10 is usually too narrow, so it needn't be nearer the real one than the gap without."], "structure": {"cell": {"a": 4.073, "b": 14.17, "c": 10.499}, "sites": [["Tl", "4c", 0, 0.2428, 0.25], ["Pd", "4c", 0, 0.5442, 0.25], ["Pa", "4a", 0, 0, 0], ["Se", "4c", 0, 0.9326, 0.25], ["Se", "8f", 0, 0.3657, 0.541]], "relaxed_in": "r²SCAN+rVV10", "starting_structure": "a calculated one from the Alexandria database"}, "values": {"sites": {"Tl": {"Vzz_1e21_V_per_m2": -6.23, "asymmetry": 0.37}, "Pd": {"Vzz_1e21_V_per_m2": null}, "Pa": {"Vzz_1e21_V_per_m2": null}, "Se1": {"Vzz_1e21_V_per_m2": -10.8, "asymmetry": 0.54, "Vzz_axis": "along c"}, "Se2": {"Vzz_1e21_V_per_m2": 11.4, "asymmetry": 0.03, "Vzz_axis": "at 18° to its shortest bond (to Pd)"}}}, "ground_state": {"method": "r²SCAN+rVV10", "program": "dft", "energy_above_hull_meV_per_atom": 0, "magnetic_order": "none"}, "notes_on_the_results": {"notes": ["In 10²¹ V/m², Vzz comes out as −0.71 (asymmetry 0.13) at Pd. That isn't given as a value, since it's what is left of large parts that cancel, on which our codes have disagreed.", "In 10²¹ V/m², Vzz comes out as +18.7 (asymmetry 0.01) at Pa. That isn't given as a value, since the f shell may be partly filled, and this calculation can't be relied on for which of its orbitals are filled.", "By Löwdin's projections, Se1's p orbital along the axis of Vzz holds 1.45 electrons, and the two across it 1.45 each on average; Se2's p orbital along the axis of Vzz holds 1.43 electrons, and the two across it 1.47 each on average. These counts move charge from anions to cations, so they compare only between sites with like neighbours, and to about 0.03 electron. In our tests an imbalance of under 0.2 electron followed the gradient poorly."]}, "run_times": {"this_property": ["r²SCAN+rVV10 single point with electric field gradients (12 atoms, 144 k-points): 28 s on 4 vCPUs (AMD EPYC).", "r²SCAN+rVV10 single point (12 atoms, 144 k-points): 32 s on 4 vCPUs (AMD EPYC).", "Together these used 4.0 vCPU-minutes."]}}